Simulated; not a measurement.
{"formula": "K2BeCl4", "space_group": "P2_1/m", "property": "Bader charges", "method": {"name": "r²SCAN+rVV10, with Bader's analysis of the density", "program": "our DFT code", "known_error": "In our tests on over 100 crystals, our DFT code's and VASP's mean charges of an element differed by 0.01 e in the median, and by about 0.3 e at most, in perchlorates, where our DFT code's match a calculation with all the electrons."}, "notes": ["A Bader charge is not an oxidation state: in a salt it's usually smaller, and in an alloy it also counts how the atoms share the space.", "Our own script averages the atoms' charges, and gives any maximum of the density on a bond between two like atoms of a non-metal or metalloid to those atoms.", "The remaining notes are on the crystal's structure and ground state.", "The gap of a halide in r²SCAN+rVV10 is typically 25 to 35% too narrow, by our tests."], "structure": {"cell": {"a": 6.373, "b": 6.702, "c": 8.732, "beta": 109.7}, "sites": [["K", "2e", 0.1764, 0.25, 0.4077], ["K", "2e", 0.3053, 0.25, 0.9679], ["Be", "2e", 0.6892, 0.25, 0.7787], ["Cl", "2e", 0.847, 0.25, 0.0274], ["Cl", "2e", 0.9078, 0.25, 0.6557], ["Cl", "4f", 0.5092, 0.5072, 0.2803]], "relaxed_in": "r²SCAN+rVV10", "starting_structure": "a calculated one from the Open Quantum Materials Database"}, "values": {"mean_charges_e": {"K": 0.87, "Be": 1.72, "Cl": -0.86}, "mean_basin_volumes_Å3": {"K": 20.8, "Be": 1.8, "Cl": 33.0}}, "ground_state": {"method": "r²SCAN+rVV10", "program": "our DFT code", "energy_above_hull_meV_per_atom": 0, "magnetic_order": "none"}, "run_times": {"this_property": ["Our DFT code, r²SCAN+rVV10 single point with Bader charges (14 atoms, 120 k-points): 16 s on 16 vCPUs (Intel Xeon)."]}}